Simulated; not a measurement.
{"formula": "Cs2PrNdS4", "space_group": "P2/m", "property": "relaxed structure and formation energy", "method": {"name": "r²SCAN+rVV10", "program": "our DFT code"}, "notes": ["A learned potential took the relaxation's first steps, and DFT finished it. No distortion of lower symmetry was looked for, except any that an order of spins or orbitals brings, so the crystal may be unstable against one.", "The hull is built from a list of measured and predicted phases of these elements, in the same method. Most of those were relaxed by a learned potential and then loosely by DFT, which in a few left the potential's cell as it was.", "A label such as Cs1 counts that element's sites, in the structure's order.", "The formation energy is relative to bcc Cs, double hcp Pr, double hcp Nd and orthorhombic S₈.", "Our list of phases has no other structure of this formula, so none was compared.", "Pr and Nd are calculated as trivalent, with their 4f electrons held in the core, so those moments and levels are left out. Their PAW files are pslibrary's, regenerated with an added f projector that was set by agreement with VASP.", "Holding 4f in the core leaves false steps in formation energy from one lanthanide to the next. The energy above the hull mostly cancels these steps. A frozen 4f shell overstates the lanthanides' contraction. In our r²SCAN tests against measured cells, insulators' volumes were typically 2% too large with Pr or Nd and 1 to 2% too small with Dy to Tm, against 0.5% too large with Y, La or Lu.", "The gap in r²SCAN+rVV10 is usually too narrow, but the 4f levels that are left out, above all Pr's and Tb's, can really lie inside a wide gap, and make the real one narrower still."], "values": {"formation_energy_eV_per_atom": -2.126, "energy_above_hull_meV_per_atom": 3, "band_gap_eV": 2.4, "gap_is_direct": true, "least_direct_gap_eV": 2.4, "density_g_per_cm3": 4.53, "volume_Å3_per_atom": 31.15, "magnetic_order_without_4f_moments": "none", "dimensions_of_bonding": 3, "is_polar": false, "nearest_neighbours_Å": {"Nd–S": 2.87, "Pr–S": 2.88, "Cs–S": 3.49}, "neighbours": {"Cs1": "6 S at 3.50 Å", "Cs2": "6 S at 3.49 Å", "Pr": "6 S (4 at 2.88 and 2 at 2.89 Å) [PrS₆ octahedron, angles 85 to 95°]", "Nd": "6 S at 2.87 Å [NdS₆ octahedron, angles 85 to 95°]", "S1": "1 Nd at 2.87 Å, 2 Pr at 2.88 Å and 3 Cs (2 at 3.49 and 1 at 3.50 Å)", "S2": "2 Nd at 2.87 Å, 1 Pr at 2.89 Å and 3 Cs (1 at 3.49 and 2 at 3.50 Å)"}, "lowest_mixture_of_other_formulas": [{"formula": "CsNdS2", "space_group": "P6_3/mmc", "share_of_atoms": 0.5, "formation_energy_eV_per_atom": -2.136, "structure_is_from": "the Materials Project"}, {"formula": "CsPrS2", "space_group": "P6_3/mmc", "share_of_atoms": 0.5, "formation_energy_eV_per_atom": -2.123, "structure_is_from": "the Materials Project"}], "energy_above_that_mixture_meV_per_atom": 3}, "structure": {"cell": {"a": 7.316, "b": 4.224, "c": 8.423, "beta": 106.83}, "sites": [["Cs", "1a", 0, 0, 0], ["Cs", "1e", 0.5, 0.5, 0], ["Pr", "1f", 0, 0.5, 0.5], ["Nd", "1g", 0.5, 0, 0.5], ["S", "2m", 0.2317, 0, 0.6897], ["S", "2n", 0.2722, 0.5, 0.311]], "relaxed_in": "r²SCAN+rVV10", "before_relaxation": {"source": "a calculated one from the Alexandria database", "space_group": "P2/m", "cell": {"a": 7.393, "b": 4.268, "c": 8.47, "beta": 106.89}, "sites": [["Cs", "1a", 0, 0, 0], ["Cs", "1e", 0.5, 0.5, 0], ["Pr", "1f", 0, 0.5, 0.5], ["Nd", "1g", 0.5, 0, 0.5], ["S", "2m", 0.2307, 0, 0.6875], ["S", "2n", 0.2728, 0.5, 0.3131]]}}, "notes_on_the_results": {"notes": ["Through its 6 S, Pr shares edges with 2 Pr and 4 Nd. Through its 6 S, Nd shares edges with 4 Pr and 2 Nd. That count leaves out Cs.", "No moments survive from a start with parallel spins.", "The band gap is direct, at Γ. The conduction bands are as low at the zone-boundary point k = (0.5, 0.5, −0.5), to within 0.01 eV. Here k is in the reciprocal axes of the conventional cell."], "on_the_method": {"known_error": "On compounds with a large volume per atom in our tests, it missed measured formation enthalpies by 0.06 eV per atom and volumes by 1.7% on average. Its competing phases and elements may have used any of our builds. Put on one zero, their energies agreed within 0.13 meV per atom in nine of ten, but about one magnetic run in fifty ended in another state."}}, "run_times": {"relaxation_and_ground_state": ["The learned potential PET-OMat, first guess at the structure, which DFT may not use (8 atoms): 5 s on 4 vCPUs (AMD EPYC).", "Our DFT code, r²SCAN+rVV10 single point, 2 runs (8 atoms): 12 s (160 k-points) and 21 s (36 k-points, spin-polarised) on 4 vCPUs (Intel Xeon).", "Our DFT code, r²SCAN+rVV10 relaxation (8 atoms, 36 k-points, 4 steps): 10 s on 4 vCPUs (Intel Xeon).", "Our DFT code, r²SCAN+rVV10 single point with band energies (8 atoms, 36 k-points, bands at 100 k-points): 7 s on 16 vCPUs (Intel Xeon).", "Our DFT code, r²SCAN+rVV10 single point with band energies (8 atoms, 36 k-points, bands at 20 k-points): 11 s on 4 vCPUs (Intel Xeon).", "Together these used 5.8 vCPU-minutes."]}}